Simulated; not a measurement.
{"formula": "Ca2NiIn2", "space_group": "C2/m", "property": "optical response and colour of a metal", "method": {"name": "r²SCAN", "program": "dft", "known_error": "In our tests on 21 metals, its reflectance near 633 nm missed the measured one by 4 percentage points in the median, but by 19 to 28 in copper, TiN and AuAl₂, and in an earlier test by 38 in VN."}, "notes": ["The spectrum is that of independent particles, without local fields or spin–orbit coupling. The free electrons' damping isn't calculated, but taken as 0.1 eV. The transitions between bands are smeared by 0.1 eV, and their lifetimes, which would smooth peaks and dips, are left out.", "A reflectance is a flat surface's at normal incidence, and the colour is that of its mirror reflection in daylight. They and ε are means over polarisations. The film is free-standing and has that mean ε, and the sunlight is AM1.5G. The sphere is far smaller than the wavelength, and a value for a range is a mean over photon energy.", "The lowest plasmon is taken as the first energy at which ε₁ rises through zero with an ε₂ under 2, or under 5 if that zero is sharp. The strongest peak of energy loss can lie far higher. Over 8 eV ε₁ often grazes zero, so the plasmon can be many eV wide, and another zero could have counted. Its energy hasn't been tested against measurement."], "structure": {"cell": {"a": 11.441, "b": 4.179, "c": 11.57, "beta": 114.79}, "sites": [["Ca", "4i", 0.007, 0, 0.1646], ["Ca", "4i", 0.1952, 0, 0.623], ["Ni", "4i", 0.305, 0, 0.1732], ["In", "4i", 0.3202, 0, 0.9423], ["In", "4i", 0.4783, 0, 0.6182]], "relaxed_in": "r²SCAN", "starting_structure": "a calculated one from the Alexandria database"}, "values": {"unscreened_plasma_energy_of_free_electrons_eV": 3.72, "least_unscreened_plasma_energy_over_polarisations_eV": 2.45, "polarisation_of_plasmon_and_onset": "in the direction in which the crystal conducts best", "lowest_plasmon_eV": 11.37, "interband_onset_eV": null, "reflectance_percent": {"450 nm": 57, "550 nm": 61, "633 nm": 63, "650 nm": 63}, "permittivity_at_633_nm": {"ε1": -8.6, "ε2": 16}, "interband_ε2": {"0.5 eV": 65, "0.75 eV": 41, "1 eV": 24, "1.25 eV": 19, "1.5 eV": 20, "2 eV": 15, "3 eV": 6.5, "5 eV": 4.3}, "plasmonic_quality_−ε1/ε2_at_633_nm": 0.52, "colour_CIELAB": {"L*": 82, "a*": 0, "b*": 4, "C*": 4}, "sunlight_absorbed_by_an_opaque_piece_percent": 37, "daylight_through_a_10_nm_film_percent": 32, "width_of_hyperbolic_range_eV": 0.0, "absorption_of_a_small_sphere_in_water_um2_per_um3": {"400 to 700 nm": 26, "700 to 1350 nm": 5.6}, "mean_interband_ε2_from_800_to_2500_nm": 30}, "ground_state": {"method": "r²SCAN", "program": "dft", "energy_above_hull_meV_per_atom": 61, "magnetic_order": "none"}, "notes_on_the_results": {"notes": ["The free electrons' plasma energy is 3.72 eV (5.1 along b, 3.2 nearly perpendicular to the ab plane and 2.4 at 9° from a). The plasmon is given for light polarised in the direction in which the crystal conducts best. That polarisation's ε₁ first rises through zero at 5.54 eV, but with an ε₂ of 3.9 that is too damped to count as a plasmon. With such a loss a zero counts only if its width is under a fifth of its energy, and this one's width is 5.52 eV. The lowest zero that is sharp, or has little loss, is the plasmon at 11.37 eV.", "For light polarised in the direction in which the crystal conducts best, the ε₂ of the transitions between bands is already over 1 at 0.3 eV, the lowest energy that is looked at, so no onset is given. A clear window, in which it stays under 1 just above the plasmon, is looked for only where the plasmon lies under 5 eV.", "At 633 nm, depending on the polarisation, the reflectance runs from 62 to 65%, a contrast of 2 points by the unrounded values.", "The absorption of a small sphere of it in water has no strong, clear peak between 0.5 and 5 eV, but rises to 85 μm² per μm³ by 5 eV. The sphere's plasmon needs ε₁ near −3.5 and a small ε₂.", "From 0.69 eV to 1.80 eV, ε₁ is negative for one polarisation and positive for another, and that is the widest of several such stretches. But to count as hyperbolic it has to be larger in size than ε₂ in both, and no such range is 0.05 eV wide. Within that stretch it comes nearest at 1.32 eV, where ε is −21 + 13i along b and 9.0 + 24i at 26° from c."]}, "run_times": {"this_property": ["r²SCAN single point with independent-particle optics (10 atoms, 288 k-points, 144-point k-mesh for the optics, 166 bands, k·p interpolation between the k-points): 57 s on 16 vCPUs (AMD EPYC)."]}}